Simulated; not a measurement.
{"formula": "C13H13NOSe", "space_group": "P-1", "property": "band gap", "method": {"name": "HSE06, without phonons or spin–orbit coupling, but for the values that name the coupling", "program": "dft", "known_error": ""}, "notes": ["Coordinates of k are in the reciprocal axes of the conventional cell."], "values": {"band_gap_eV": 3.19, "gap_type": "direct", "valence_top_at": "Γ", "conduction_bottom_at": "Γ", "least_direct_gap_eV": 3.19, "band_gap_with_spin_orbit_eV": 3.17}, "structure": {"cell": {"a": 7.025, "b": 8.114, "c": 11.087, "alpha": 109.77, "beta": 95.26, "gamma": 107}, "sites": [["C", "2i", 0.0557, 0.291, 0.3476], ["C", "2i", 0.07, 0.7732, 0.4722], ["C", "2i", 0.1035, 0.7477, 0.5889], ["C", "2i", 0.1233, 0.2394, 0.5823], ["C", "2i", 0.1566, 0.2082, 0.707], ["C", "2i", 0.1654, 0.1756, 0.9525], ["C", "2i", 0.2153, 0.3637, 0.9467], ["C", "2i", 0.249, 0.3038, 0.4013], ["C", "2i", 0.2619, 0.5502, 0.82], ["C", "2i", 0.2649, 0.5245, 0.0586], ["C", "2i", 0.2825, 0.2774, 0.518], ["C", "2i", 0.3124, 0.7112, 0.9293], ["C", "2i", 0.3133, 0.7039, 0.0535], ["H", "2i", 0.0027, 0.0956, 0.9131], ["H", "2i", 0.0173, 0.1106, 0.7138], ["H", "2i", 0.0312, 0.3113, 0.2566], ["H", "2i", 0.1945, 0.8072, 0.4234], ["H", "2i", 0.2035, 0.19, 0.0537], ["H", "2i", 0.2557, 0.7618, 0.6315], ["H", "2i", 0.2505, 0.0967, 0.8947], ["H", "2i", 0.2793, 0.1515, 0.711], ["H", "2i", 0.258, 0.5502, 0.7225], ["H", "2i", 0.3024, 0.6394, 0.239], ["H", "2i", 0.3536, 0.8432, 0.917], ["H", "2i", 0.3725, 0.3326, 0.3511], ["H", "2i", 0.4327, 0.285, 0.5593], ["O", "2i", 0.2669, 0.5088, 0.1757], ["N", "2i", 0.212, 0.3812, 0.828], ["Se", "2i", 0.3736, 0.9107, 0.2097]], "relaxed_in": "r²SCAN+rVV10", "starting_structure": "a measured one from the Crystallography Open Database"}, "ground_state": {"method": "r²SCAN+rVV10", "program": "dft", "energy_above_hull_meV_per_atom": 172, "band_gap_eV": 2.56, "magnetic_order": "none"}, "notes_on_the_results": {"notes": ["The conduction bands are as low at the zone-boundary point k = (0.5, −0.5, 0), to within 0.01 eV.", "The gap with spin–orbit coupling is HSE06's, less the 0.02 eV that the coupling takes from the gap in r²SCAN on this structure."]}, "run_times": {"this_property": ["HSE06 single point with band energies (58 atoms, 18 k-points, bands at 7 k-points): 29 s on 32 vCPUs (Intel Xeon).", "r²SCAN single point, 2 runs (58 atoms): 10 s (18 k-points) and 23 s (72 k-points) on 16 vCPUs (Intel Xeon).", "r²SCAN single point with band energies, 2 runs (58 atoms, 18 k-points): 13 s (bands at 110 k-points) and 21 s (bands at 30 k-points) on 16 vCPUs.", "r²SCAN+SOC single point with band energies (58 atoms, 18 k-points, with a search for the band edges over many further k-points): 53 s on 16 vCPUs (Intel Xeon).", "Together these used 47 vCPU-minutes.", "Of these, the runs added for a study of the band edges with spin–orbit coupling (methods run: r²SCAN, r²SCAN+SOC) used 32 vCPU-minutes.", "A calculation may also rest on runs that weren't added for it."]}}